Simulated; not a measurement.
{"property": "capture of carriers at a defect's level", "host": "monoclinic HfO₂", "formula": "HfO2", "space_group": "P2_1/c", "defect": "La on a site of Hf next to Si on a site of Hf", "symbol": "La_Hf–Si_Hf", "level": "(-1/-2)", "series": ["Capture at the levels of La_Hf–Si_Hf in monoclinic HfO₂", "Capture at the (-1/-2) level of La_Hf in monoclinic HfO₂, alone and with a neighbouring defect", "Capture at the (-1/-2) level of Si_Hf in monoclinic HfO₂, alone and with a neighbouring defect"], "method": "Every value is calculated by DFT, and not measured, in our plane-wave PAW DFT code. Each is under its method's name: the screened hybrid HSE06; DD-r²SCAN, which is r²SCAN with a share of 1/ε∞ = 0.22 of unscreened exact exchange; the middle-range hybrid HISS; or plain r²SCAN, whose gap is too narrow. The cell has 144 sites, on r²SCAN's lattice, with one mean-value k-point and smooth cutoffs centred on 510 eV (HSE06 and HISS) and 540 eV (DD-r²SCAN and r²SCAN). Each charge's start came from a search of many sites, shapes and spins in r²SCAN and HSE06, on an earlier build. HSE06 relaxed those starts. To find two states that a downhill path joins, one charge's structure is then given the other charge and relaxed. Each method relaxed both states at those spins, and followed each along the line through the minima, with closed shells kept unpolarised. Lower electronic states were searched for at both minima's structures, and not at the other points. The points take a looser SCF tolerance than the default, which moved a test's energy by under 0.2 meV. Where the carrier leaves its orbital on the defect, the difference of the two curves is extended as a straight line. Levels have Kumagai and Oba's correction (Phys. Rev. B 89, 195205), and count from that method's own band edges. The ions beyond the cell are added, as a second vibration that a point charge displaces, to the relaxation energies, Huang–Rhys factors, light, barriers and cross-sections. Cross-sections follow Alkauskas, Yan and Van de Walle (Phys. Rev. B 90, 075202), on each method's anharmonic curves. All take HSE06's electron–phonon coupling with the bands within 26 meV of the edge, uncorrected for the cell's charge, and a point charge's Sommerfeld factor at HSE06's harmonic mean mass. That analysis is by our own code. There is no spin–orbit coupling, dispersion term, vibrational entropy or narrowing of the gap by vibrations.", "lab_check": {"result": "This kind missed most of the marks that were set before it was compared with measurements. Only its levels passed. The figures are HSE06's, mostly for Si, Ge and GaN, and no gate oxide or silicon nitride was checked.", "levels": "Passed in HSE06 and DD-r²SCAN, and missed in the other two. 55 of 57 were found, and missed by 0.13 eV on average (10% of the gap), and by up to 0.67. DD-r²SCAN's missed by 0.13, HISS's by 0.18 and r²SCAN's by 0.28. Differences within a host missed by 0.14 eV, which is 90% of their mean size, though those over 0.2 eV had the right sign in 93% of pairs. The only three in oxides (Ga₂O₃ and ZnO) were all about 0.4 eV too shallow (34 to 71% of their depth). HSE06's gaps of GaN and AlN are 8% too narrow, and the other hybrids' 5 to 16% too wide. Oxides' gaps may be further off.", "relaxation_energies": "Missed. 20 were too large by 0.17 eV on average (53% of the measured mean), as an offset and not a factor, and the other hybrids' were larger still. In GaN about 0.07 eV of that comes from how the measured ones are defined. Changes within a host were good to 28%, and those over 0.1 eV had the right sign in 96% of pairs. Ten phonon energies were 37% too low, largely as they leave out the ions beyond the cell.", "light": "Missed. All 16 energies were too low, by 0.45 eV on average (17%; DD-r²SCAN's missed by 12% and HISS's by 11%) and by up to 1.3 in ZnO, though changes over 0.2 eV within a host all had the right sign. Ten widths in GaN were within 11% on average, but their order was unreliable.", "cross_sections": "Missed badly. 30 of 44 got a value. The 16 that release under three times their relaxation energy were off by a median factor of 10, and by up to 10⁵. The other 14 were off by a median factor of about 6,000, and by up to 10¹⁰ or more, nearly all too low, as were all 7 at attractive centres.", "barriers": "Missed. The cross-sections' own had a value for only 11, which missed by 0.02 eV on average, or as much as their size. Of the 16 classical barriers on the curves, 8 were under 0.1 eV, and the rest were 0.12 to 2.3 eV. So a high barrier or a small cross-section here doesn't show that the real capture is slow."}, "known_error": "A random sample, of 69 levels of 25 defects, was repeated in HSE06 in a cell about twice as large, at one k-point. In gaps over 2 eV the levels moved by 0.3% of the gap on average, the relaxation energies by 1.5% of their mean and the barriers by 5% of theirs. In narrower gaps those were 1.3%, 7% and 27%, the last mostly in a few cases. Cross-sections typically moved under twofold, but at worst by over 10⁵ (in Ge). By the later, fuller set of those repeats, about one in nine distances between the minima, and one in seven Huang–Rhys factors, moved by 10% or more. Searching 26 crossings in all coordinates changed their barriers by about 20% of their mean, and lowered 5 by over 0.1 eV. In a small cell, VASP's HSE06 repeated 172 sums of the two relaxation energies to 0.3% of their mean in the wider gaps, and to 0.5% in the narrower. In one more it ended in another electronic state, and was 55% higher. A barrier that rests on an extended curve is rough. Searching 61 defects again, with three times the random moves, found a lower state at 7 of their 183 stable charges (4%).", "definitions": "Q is the mass-weighted distance along the straight line from the higher charge's minimum (x = 0) to the lower's (x = 1). A charge's relaxation energy is its energy at the other's structure above its own minimum. Its phonon energy is from the cell's curvature along Q about that minimum, and its Huang–Rhys factor counts the phonons in its relaxation. A barrier on the curves is the least classical energy at which the two states meet, with the carrier at its band's edge. Tunnelling or a crossing off the line can make a real activation energy far lower, and a repulsive centre's field adds to it. Marcus's is (released − λ)²/4λ, for the mean relaxation energy λ, where the two are within twofold. A capture is inverted if it releases more than the final charge's relaxation energy. Light's energies are vertical ones, between the level and that band's edge. They're given where they lie in the gap and both charges keep the carrier on the defect, and don't show that it glows. A width is at half height, for a Gaussian. It takes one vibration along the line for all those in the cell, and so is narrower than they would give wherever soft and stiff ones both take part. A cross-section is for direct capture by many phonons alone, into one final structure, and is the coefficient over √(3kT/m), with the density-of-states mass. It leaves out capture through excited or hydrogen-like states, other vibrations, Auger capture and light, so a real one can be far larger. The carrier is taken to be in its band, though many oxides trap holes by themselves. A host's atom between the sites, with an empty site beside it, has sometimes just swung aside by about 1 Å, with its bonds whole. A small v is a vacancy.", "notes_with_values_in_HSE06_unless_they_name_another_method": ["In this host HSE06 traps a hole with no defect, about 0.11 eV from its band's edge. So a defect binds one only by as much as its level is deeper than that.", "Some of these results are doubtful; see the notes after them."], "band_gap_eV": {"HSE06": 5.72, "DD-r²SCAN": 6.58, "HISS": 6.58, "r²SCAN": 4.59}, "level_above_valence_band_eV": {"HSE06": 5.31, "DD-r²SCAN": 5.74, "HISS": 5.99, "r²SCAN": 4.42}, "distance_between_the_minima_u½Å": {"HSE06": 5.12, "DD-r²SCAN": 5.3, "HISS": 5.25, "r²SCAN": 5.1}, "longest_move_of_an_atom_Å": {"HSE06": 0.67, "DD-r²SCAN": 0.69, "HISS": 0.69, "r²SCAN": 0.66}, "part_of_each_relaxation_energy_from_ions_beyond_the_cell_eV": 0.28, "states": [{"charge": -1, "net_spin_μB": 0, "structure_in_HSE06": "One La lies on a 7-fold site of Hf, with 7 O at 2.20 to 2.49 Å. One Si lies 0.83 Å from a 7-fold site of Hf, with 4 O at 1.61 to 1.69 Å. Those two atoms are 3.95 Å apart.", "relaxation_energy_eV": {"HSE06": 2.54, "DD-r²SCAN": 2.7, "HISS": 2.81, "r²SCAN": 2.35}, "phonon_energy_meV": {"HSE06": 51, "DD-r²SCAN": 52, "HISS": 53, "r²SCAN": 50}, "Huang_Rhys_factor": {"HSE06": 48.0, "DD-r²SCAN": 50.0, "HISS": 51.0, "r²SCAN": 45.0}}, {"charge": -2, "net_spin_μB": 1, "structure_in_HSE06": "One La lies on a 7-fold site of Hf, with 7 O at 2.21 to 2.46 Å. One Si lies 0.64 Å from a 7-fold site of Hf, with 3 O at 1.63 to 1.69 Å. Those two atoms are 3.81 Å apart.", "relaxation_is_a_rough_one_from_an_extended_curve_in": "HSE06, DD-r²SCAN, HISS and r²SCAN", "relaxation_energy_eV": {"HSE06": 1.78, "DD-r²SCAN": 2.07, "HISS": 2.21, "r²SCAN": 1.51}, "phonon_energy_meV": {"HSE06": 26, "DD-r²SCAN": 27, "HISS": 27, "r²SCAN": 25}, "Huang_Rhys_factor": {"HSE06": 61.0, "DD-r²SCAN": 70.0, "HISS": 74.0, "r²SCAN": 52.0}}], "electron_capture": {"reaction": "La_Hf–Si_Hf(-1) + e⁻ → La_Hf–Si_Hf(-2)", "centre": "repulsive", "energy_released_eV": {"HSE06": 0.41, "DD-r²SCAN": 0.84, "HISS": 0.59, "r²SCAN": 0.17}, "barrier_rests_on_an_extended_curve_in": "HSE06, DD-r²SCAN, HISS and r²SCAN", "Marcus's_barrier_eV": {"HSE06": 0.35, "DD-r²SCAN": 0.25, "HISS": 0.37, "r²SCAN": 0.4}, "absorbed_light_that_frees_the_carrier_eV": {"HSE06": 2.96, "DD-r²SCAN": 3.54, "HISS": 3.4, "r²SCAN": 2.52}, "direct_multiphonon_cross_section_at_300_K_cm²": {"HSE06": 5.5e-24, "DD-r²SCAN": 8.3e-22, "HISS": "under 1e-24", "r²SCAN": "under 1e-24"}, "in_HSE06": {"coupling_eV_per_u½Å": 0.018, "coupling_taken_at": "La_Hf–Si_Hf(-2)", "Sommerfeld_factor_at_300_K": 0.009, "coefficient_at_300_K_cm³_per_s": 5.2e-17, "cross_section_cm²": {"150 K": "under 1e-24", "450 K": 1.9e-21}, "its_activation_energy_near_300_K_eV": 0.44}}, "hole_capture": {"reaction": "La_Hf–Si_Hf(-2) + h⁺ → La_Hf–Si_Hf(-1)", "centre": "attractive", "energy_released_eV": {"HSE06": 5.31, "DD-r²SCAN": 5.74, "HISS": 5.99, "r²SCAN": 4.42}, "barrier_on_the_curves_eV": {"HSE06": "not found, as the level stops moving", "DD-r²SCAN": "not found, as the level stops moving", "HISS": "not found, as the level stops moving", "r²SCAN": "not found, as the level stops moving"}, "Marcus's_barrier_eV": {"HSE06": 1.15, "DD-r²SCAN": 1.18, "HISS": 1.21, "r²SCAN": 0.8}, "emitted_light_eV": {"HSE06": 2.76, "DD-r²SCAN": 3.04, "HISS": 3.18, "r²SCAN": 2.06}, "its_width_at_0_K_eV": {"HSE06": 0.48, "DD-r²SCAN": 0.48, "HISS": 0.49, "r²SCAN": 0.47}, "no_cross_section": "The curves give none."}, "agreement_between_methods": {"the_level_lies": {"in the gap's upper half": "HSE06, DD-r²SCAN, HISS and r²SCAN"}, "the_electron's_capture_is": {"not inverted": "HSE06, DD-r²SCAN, HISS and r²SCAN"}, "the_hole's_capture_is": {"inverted": "HSE06, DD-r²SCAN, HISS and r²SCAN"}, "range_of_λ_among_the_hybrids_as_percent_of_its_mean": 15}, "atoms_in_HSE06": {"orbital_that_takes_the_carrier": "By Löwdin's projections at x = 0.5 and one k-point, which can make like atoms differ, it has 54% on Si1 (mostly p), 7% on O4 (mostly p) and 5% on O1 (mostly p), and 4% on the half of the atoms that is furthest from the defect.", "bonds_and_near_distances_that_change_most_Å_from_-1_to_-2": ["O4–Si1 1.686 → 2.536", "Hf4–O4 2.488 → 2.160", "Hf2–O4 2.391 → 2.146", "Hf3–O4 2.292 → 2.075", "Hf1–O1 2.231 → 2.119", "Hf5–O11 2.293 → 2.184"], "columns": "atom | place at x = 0, in Å from the defect's middle | move to x = 1, in Å | moments at x = 0 and 1, in μB | Bader charges likewise", "nearest_atoms": ["La1 | -1.15 -1.55 0.42 | -0.08 -0.08 0.02 | 0.00 0.01 | 2.19 2.18", "Si1 | 1.15 1.55 -0.42 | -0.07 -0.23 0.21 | 0.00 0.56 | 3.28 2.51", "O1 | 0.23 0.23 -0.38 | -0.38 0.02 0.11 | 0.00 0.06 | -1.55 -1.54", "O2 | 0.51 2.57 0.69 | -0.05 0.02 0.01 | 0.00 0.06 | -1.56 -1.55", "O3 | 0.61 2.01 -1.91 | 0.21 -0.21 0.11 | 0.00 0.04 | -1.53 -1.53", "O4 | 2.74 2.01 -0.76 | 0.53 0.26 -0.30 | 0.00 0.05 | -1.57 -1.39", "O5 | 0.61 -2.78 0.94 | 0.05 0.08 -0.06 | 0.00 0.00 | -1.35 -1.35", "O6 | -0.48 -0.86 2.55 | -0.03 -0.03 0.02 | 0.00 0.00 | -1.35 -1.35", "O7 | -2.08 -3.15 -1.04 | -0.02 -0.03 -0.03 | 0.00 0.00 | -1.40 -1.40", "O8 | -2.45 -0.41 -1.27 | -0.06 -0.02 -0.01 | 0.00 0.00 | -1.40 -1.40", "O9 | -2.94 -0.36 1.54 | -0.02 0.00 0.01 | 0.00 0.00 | -1.41 -1.41", "O10 | -2.48 -3.19 1.73 | -0.03 -0.04 0.00 | 0.00 0.00 | -1.40 -1.40", "Hf1 | -0.94 0.62 -2.23 | 0.00 0.00 0.03 | 0.00 0.01 | 2.74 2.74", "Hf2 | 2.04 3.30 -2.65 | 0.07 -0.07 0.07 | 0.00 0.01 | 2.76 2.76", "Hf3 | 3.76 3.58 0.55 | 0.02 -0.01 -0.07 | 0.00 0.01 | 2.78 2.77", "O11 | 2.71 4.61 -1.15 | -0.06 0.10 0.00 | 0.00 0.00 | -1.42 -1.41", "Hf4 | 4.21 0.52 -2.10 | -0.02 0.09 0.02 | 0.00 0.01 | 2.75 2.77", "Hf5 | 1.60 6.23 0.05 | 0.01 0.00 -0.01 | 0.00 0.00 | 2.76 2.76"]}, "curves_in_HSE06": {"columns": "x | Q in u½Å | the cell's energy in eV above its own minimum, of La_Hf–Si_Hf(-1) | of La_Hf–Si_Hf(-2). Brackets mark a point that the curve leaves out, as one charge's electrons are changing their state there or before it, and a dash one that wasn't obtained.", "points": ["-0.43 | -2.22 | 2.654 | (3.367)", "-0.34 | -1.75 | 1.447 | (2.162)", "-0.24 | -1.25 | 0.635 | (1.352)", "-0.16 | -0.84 | 0.252 | (0.969)", "0.00 | 0.00 | 0.000 | (0.715)", "0.17 | 0.85 | 0.164 | (0.825)", "0.33 | 1.71 | 0.527 | 0.728", "0.50 | 2.56 | 0.964 | 0.464", "0.67 | 3.41 | 1.413 | 0.220", "0.83 | 4.26 | 1.844 | 0.057", "1.00 | 5.12 | 2.258 | 0.000", "1.26 | 6.46 | 2.922 | 0.153", "1.52 | 7.77 | 3.671 | 0.607", "1.78 | 9.11 | 4.654 | 1.402", "2.06 | 10.53 | 5.996 | 2.606"]}, "host_crystal": {"primitive_cell_Å": ["5.1136 0.0000 -0.0068", "0.0000 5.1816 0.0000", "-0.8647 0.0000 5.2237"], "supercell_matrix": [[-1, 2, -1], [1, 2, 1], [2, -1, -1]], "nearest_image_Å": 12.4, "means_over_directions_in_r²SCAN": {"optical_permittivity": 4.55, "static_permittivity": 17.6, "mean_longitudinal_optical_phonon_meV": 83}, "masses_of_one_band_and_valley_in_HSE06": {"electron": {"density_of_states": 1.6, "harmonic_mean": 1.3}, "hole": {"density_of_states": 3.1, "harmonic_mean": 2.7}}}, "notes_on_the_results": {"notes_with_values_in_HSE06_unless_they_name_another_method": ["This La_Hf–Si_Hf(-1) lies 0.05 eV above the lowest that was found at that charge. The level between the two charges' lowest states is at 5.36 eV from the valence band's edge.", "La_Hf–Si_Hf(-2) is never the lowest charge (a negative U), by at least 0.10 eV: -1 and -3 are equal at 5.26 eV from the valence band's edge.", "When the lowest La_Hf–Si_Hf(-1) was given an electron, it relaxed to a state 0.57 eV above the lowest La_Hf–Si_Hf(-2).", "In HSE06, DD-r²SCAN, HISS and r²SCAN the level stops moving along the line before it reaches the valence band. An excited state, which an extended curve may follow, or other motions could still take it there, so this doesn't show that holes are captured slowly.", "In HSE06, DD-r²SCAN, HISS and r²SCAN an atom moves by over 0.6 Å, so one straight vibration describes the change only roughly."]}, "run_times": ["HSE06 relaxation and search for lower electronic states in our DFT code, 4 runs (144 atoms): 34 to 72 s each on one H100.", "HSE06 in our DFT code: both charges' relaxations, the points of both curves, and the searches for lower electronic states (144 atoms): 261 s on one H100.", "HSE06 relaxation of the perfect supercell, and band edges in the primitive cell, in our DFT code (144 atoms): 19 s on one H200.", "HSE06 electron–phonon couplings with the band edges in our DFT code (144 atoms): 109 s on one H100.", "DD-r²SCAN in our DFT code: both charges' relaxations, the points of both curves, and the searches for lower electronic states (144 atoms): 369 s on one H100.", "DD-r²SCAN relaxation of the perfect supercell, and band edges in the primitive cell, in our DFT code (144 atoms): 17 s on one H200.", "HISS in our DFT code: both charges' relaxations, the points of both curves, and the searches for lower electronic states (144 atoms): 341 s on one H100.", "HISS relaxation of the perfect supercell, and band edges in the primitive cell, in our DFT code (144 atoms): 49 s on one H200.", "r²SCAN in our DFT code: both charges' relaxations, the points of both curves, and the searches for lower electronic states (144 atoms): 1,489 s on 32 vCPUs (AMD EPYC 9755).", "r²SCAN relaxation of the perfect supercell, and band edges in the primitive cell, in our DFT code (144 atoms): 20 s on 32 vCPUs (AMD EPYC)."]}